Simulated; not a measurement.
{"formula": "CaAgCoF6", "space_group": "Cc", "property": "phonon spectrum", "method": {"name": "harmonic phonons by finite displacements in r²SCAN+U", "program": "Our DFT code for the forces and phonopy 4.13 for the interpolation, with our own scripts for the force constants and sums", "known_error": "In our tests of r²SCAN, 11 of 136 crystals with a measured structure had an imaginary mode, and in 7 crystals whose lowest mode was at 20i to 73i cm⁻¹, VASP's lay within 9 cm⁻¹ of it."}, "notes": ["The force constants are from frozen waves at 6 distinct wavevectors, on a superlattice that is at least 11 Å across.", "The LO–TO splitting is from Born charges and ε∞ found by perturbation theory in our DFT code with PBEsol+U, on the crystal as relaxed in PBEsol+U, with a U of 3.32 eV on Co, so the longitudinal modes and the highest frequency are less sure than the rest.", "The optical frequencies at Γ are without the shift of the longitudinal modes.", "The zone's boundary is listed only where a wave doubles the cell.", "The dispersion's lines are in the reciprocal axes of the conventional cell, and run from Γ up to the wave that doubles the primitive cell. A point with * is interpolated, which is least sure for the lowest branches, and can make a real mode imaginary. At ζ = 0 the longitudinal modes have their shift for that direction. A mode with * that lies below the lowest calculated one may be the interpolation's own error.", "A negative frequency is an imaginary one.", "Wavevectors q are in the reciprocal axes of the conventional cell. After ≡ comes the shortest equivalent one.", "The remaining notes are on the crystal's structure and ground state.", "The crystal's structure is within 0.1 Å of space group P-31c.", "In our tests on five chlorides and bromides, the gap in r²SCAN with a U was up to 1.5 eV too narrow. We have tested no fluoride, whose gap may be several eV too narrow.", "r²SCAN+U can choose the wrong magnetic order, or give one to a crystal that really has none.", "With a U, an order of the d orbitals can distort a crystal far more than it really does."], "caution": "Some of these results are doubtful; see the notes after them.", "values": {"has_imaginary_modes": true, "most_imaginary_frequency_cm-1": -17, "most_imaginary_at": "q = (1/2, 1/2, 0)", "highest_frequency_cm-1": 511, "optical_frequencies_at_gamma_cm-1": [32, 53, 55, 65, 73, 76, 85, 90, 104, 106, 110, 114, 116, 132, 134, 183, 184, 187, 193, 194, 198, 203, 216, 218, 222, 256, 257, 269, 271, 276, 276, 282, 286, 315, 326, 338, 345, 350, 350, 352, 353, 359, 360, 414, 436, 441, 461, 463, 465, 465, 487], "highest_longitudinal_frequency_at_gamma_cm-1": 501, "frequencies_at_zone_boundary_cm-1": {"q = (1/2, 1/2, 0)": [-17, 34, 51, 55, 66, 66, 68, 75, 77, 80, 81, 109, 112, 113, 119, 140, 145, 155, 168, 173, 184, 187, 192, 193, 195, 205, 220, 227, 228, 246, 256, 275, 285, 291, 302, 309, 315, 326, 341, 348, 352, 356, 364, 372, 375, 380, 418, 433, 448, 458, 463, 467, 484, 511], "q = (1, 0, 0) ≡ (0, 1, 0)": [-14, 35, 52, 55, 64, 66, 70, 75, 76, 81, 83, 110, 113, 113, 118, 138, 147, 155, 166, 170, 186, 189, 189, 196, 201, 207, 219, 221, 231, 251, 253, 276, 288, 294, 298, 308, 316, 316, 340, 346, 355, 358, 364, 374, 374, 379, 414, 434, 455, 460, 467, 470, 476, 498], "q = (1/2, 1/2, 1/2)": [25, 29, 51, 51, 56, 59, 67, 68, 76, 78, 99, 101, 114, 116, 127, 136, 148, 152, 170, 177, 180, 183, 189, 195, 195, 203, 223, 227, 234, 241, 262, 275, 284, 292, 303, 306, 313, 323, 339, 348, 349, 355, 372, 374, 379, 386, 418, 422, 447, 457, 464, 465, 491, 504], "q = (1, 0, 1/2) ≡ (0, 1, 1/2)": [29, 29, 52, 52, 58, 58, 67, 67, 79, 79, 99, 99, 113, 113, 133, 133, 150, 150, 172, 172, 185, 185, 191, 191, 206, 206, 220, 220, 243, 243, 263, 263, 292, 292, 304, 304, 315, 315, 342, 342, 351, 351, 374, 374, 383, 383, 419, 419, 457, 457, 466, 466, 490, 490], "q = (0, 0, 1/2)": [31, 31, 33, 33, 51, 51, 81, 81, 93, 93, 100, 100, 102, 102, 116, 116, 118, 118, 179, 179, 189, 189, 201, 201, 214, 214, 216, 216, 264, 264, 268, 268, 276, 276, 280, 280, 325, 325, 338, 338, 351, 351, 354, 354, 360, 360, 438, 438, 462, 462, 464, 464, 484, 484]}, "dispersion_cm-1": {"(ζ, 0, 0)": {"ζ = 0": [0, 0, 0, 32, 53, 55, 65, 73, 76, 85, 90, 104, 109, 110, 114, 117, 132, 134, 183, 187, 188, 193, 198, 201, 203, 217, 218, 222, 256, 257, 270, 271, 276, 278, 285, 286, 315, 326, 338, 348, 350, 351, 353, 356, 360, 386, 414, 438, 441, 461, 463, 465, 487, 501], "ζ = 5/12*": [-14, 34, 51, 58, 62, 63, 73, 75, 82, 86, 92, 99, 102, 109, 128, 132, 137, 138, 167, 178, 181, 189, 198, 202, 210, 210, 220, 221, 239, 243, 257, 263, 285, 286, 303, 305, 316, 327, 341, 346, 353, 354, 365, 367, 372, 380, 413, 442, 454, 455, 462, 467, 484, 506], "ζ = 1/2*": [-6, 39, 55, 65, 67, 67, 69, 70, 80, 84, 90, 93, 101, 114, 131, 135, 142, 143, 167, 175, 181, 187, 200, 200, 206, 212, 217, 217, 236, 240, 261, 261, 285, 290, 304, 308, 318, 328, 343, 347, 352, 356, 366, 366, 373, 378, 415, 435, 456, 459, 463, 467, 486, 505], "ζ = 1": [-14, 35, 52, 55, 64, 66, 70, 75, 76, 81, 83, 110, 113, 113, 118, 138, 147, 155, 166, 170, 186, 189, 189, 196, 201, 207, 219, 221, 231, 251, 253, 276, 288, 294, 298, 308, 316, 316, 340, 346, 355, 358, 364, 374, 374, 379, 414, 434, 455, 460, 467, 470, 476, 498]}, "(0, ζ, 0)": {"ζ = 0": [0, 0, 0, 32, 53, 55, 66, 73, 76, 85, 90, 106, 106, 110, 116, 116, 132, 134, 183, 184, 188, 193, 194, 198, 205, 216, 218, 222, 256, 257, 269, 271, 276, 276, 282, 287, 315, 326, 339, 345, 350, 350, 352, 359, 359, 384, 414, 436, 450, 462, 465, 465, 483, 489], "ζ = 1/2*": [17, 29, 38, 47, 57, 60, 70, 79, 82, 87, 99, 104, 106, 107, 111, 114, 132, 141, 174, 177, 184, 192, 197, 203, 211, 216, 219, 221, 242, 250, 260, 261, 284, 291, 294, 295, 314, 321, 337, 346, 351, 356, 364, 367, 369, 380, 412, 443, 453, 464, 465, 469, 472, 491], "ζ = 3/4*": [-19, 35, 51, 54, 63, 64, 71, 73, 75, 84, 92, 108, 109, 111, 119, 134, 137, 145, 169, 173, 183, 190, 196, 201, 204, 210, 217, 221, 234, 250, 255, 271, 287, 294, 296, 303, 315, 318, 338, 346, 354, 358, 366, 372, 373, 379, 412, 440, 453, 462, 467, 468, 475, 496], "ζ = 1": [-14, 35, 52, 55, 64, 66, 70, 75, 76, 81, 83, 110, 113, 113, 118, 138, 147, 155, 166, 170, 186, 189, 189, 196, 201, 207, 219, 221, 231, 251, 253, 276, 288, 294, 298, 308, 316, 316, 340, 346, 355, 358, 364, 374, 374, 379, 414, 434, 455, 460, 467, 470, 476, 498]}, "(0, 0, ζ)": {"ζ = 0": [0, 0, 0, 52, 55, 58, 65, 73, 76, 85, 90, 104, 106, 110, 114, 116, 132, 134, 183, 184, 187, 193, 194, 198, 203, 216, 218, 222, 256, 257, 269, 271, 276, 276, 282, 286, 321, 326, 338, 345, 350, 350, 352, 353, 359, 360, 434, 441, 459, 461, 463, 465, 468, 487], "ζ = 1/24*": [-3, 3, 6, 52, 54, 58, 65, 73, 76, 85, 90, 104, 106, 110, 114, 116, 132, 134, 183, 184, 187, 193, 194, 198, 203, 216, 218, 222, 256, 257, 269, 271, 276, 276, 282, 286, 321, 326, 338, 345, 350, 350, 352, 353, 359, 360, 434, 441, 459, 461, 463, 465, 468, 487], "ζ = 1/4*": [16, 16, 28, 45, 46, 66, 67, 79, 82, 88, 90, 106, 107, 109, 111, 113, 127, 129, 181, 181, 188, 191, 198, 199, 208, 215, 218, 220, 259, 260, 270, 271, 275, 276, 281, 284, 323, 326, 337, 342, 351, 351, 353, 354, 359, 360, 435, 440, 461, 461, 463, 465, 473, 488], "ζ = 1/2": [31, 31, 33, 33, 51, 51, 81, 81, 93, 93, 100, 100, 102, 102, 116, 116, 118, 118, 179, 179, 189, 189, 201, 201, 214, 214, 216, 216, 264, 264, 268, 268, 276, 276, 280, 280, 325, 325, 338, 338, 351, 351, 354, 354, 360, 360, 438, 438, 462, 462, 464, 464, 484, 484]}}, "density_of_states": {"bin_width_cm-1": 40, "percent_of_modes": [3, 12, 10, 7, 10, 9, 6, 9, 10, 7, 3, 9, 3], "percent_imaginary": 0.4}, "mean_frequency_cm-1": null, "zero_point_energy_meV_per_atom": null, "vibrational_entropy_J_per_K_mol_atoms": null, "isochoric_heat_capacity_J_per_K_mol_atoms": null}, "structure": {"cell": {"a": 5.689, "b": 9.86, "c": 9.174, "beta": 90.19}, "sites": [["Ag", "4a", 0, 0.0006, 0], ["Ca", "4a", 0.0036, 0.3358, 0.7499], ["Co", "4a", 0.0014, 0.3318, 0.2495], ["F", "4a", 0.1364, 0.4783, 0.1337], ["F", "4a", 0.1504, 0.1914, 0.1375], ["F", "4a", 0.2174, 0.1724, 0.6364], ["F", "4a", 0.2861, 0.327, 0.3617], ["F", "4a", 0.3503, 0.3092, 0.8657], ["F", "4a", 0.3631, 0.0244, 0.8618]], "relaxed_in": "r²SCAN+U (U = 2.3 eV on Co)", "starting_structure": "a calculated one from the Alexandria database"}, "ground_state": {"method": "r²SCAN+U", "program": "our DFT code", "energy_above_hull_meV_per_atom": 69, "magnetic_order": "antiferromagnetic"}, "notes_on_the_results": {"notes": ["There are imaginary modes at 2 of the 6 wavevectors that were calculated. The lowest calculated mode is 17i cm⁻¹ at q = (1/2, 1/2, 0). It has 37% of its kinetic energy on Ca, 37% on Ag and 26% on F. Ca moves furthest. So the crystal would probably distort at 0 K, unless zero-point motion prevents it. Heat can make such a structure stable, which harmonic phonons can't show.", "The sums over the modes don't count as values, since they need every mode to be real. With every imaginary mode, which is 0.4% of all, taken as a real one of the same size, the sums over the zone give a mean frequency of 238 cm⁻¹, a zero-point energy of 44.3 meV per atom, and at 298 K an entropy of 28.9 and a heat capacity of 21.8 J/(K·mol of atoms). The lowest gap in the spectrum runs from 155 to 164 cm⁻¹.", "The forces are those of its calculated antiferromagnetic order at 0 K.", "Its d or f orbitals are ordered, and how its modes split depends on which of their states the search found.", "The remaining notes are on the crystal's structure and ground state.", "The crystal's relaxation began in space group P-31c with 18 atoms in the primitive cell, and didn't keep that symmetry."]}, "run_times": {"this_property": ["Our DFT code, r²SCAN+U single point, 244 runs (spin-polarised): from 59 s (18 atoms, 240 k-points) to 16 min (36 atoms, 120 k-points) on 16 vCPUs, summing to 18 h.", "Our DFT code, PBEsol+U single point, 4 runs (18 atoms, spin-polarised): from 30 s (24 k-points, light settings) to 98 s (45 k-points) on 4 vCPUs (Intel Xeon), summing to 4.1 min.", "Our DFT code, PBEsol+U single point (18 atoms, 192 k-points, spin-polarised): 70 s on 16 vCPUs (Intel Xeon).", "Our DFT code, PBEsol+U search for the lowest filling of the orbitals, 2 runs (18 atoms, 12 k-points, spin-polarised, light settings): 70 s to 3.2 min each on 4 vCPUs (Intel Xeon).", "Our DFT code, PBEsol+U relaxation, 2 runs (18 atoms, spin-polarised): 74 s (75 k-points, 12 steps) and 89 s (160 k-points, 2 steps) on 16 vCPUs.", "Our DFT code, PBEsol+U single point with band energies, 2 runs (18 atoms, 160 k-points, spin-polarised): 69 s (bands at 31 k-points) and 2.5 min (bands at 252 k-points) on 16 vCPUs (Intel Xeon).", "Our DFT code, PBEsol+U DFPT permittivity and Born charges with their ground state (18 atoms, 160 k-points, 320-point k-mesh for the field's response in a reduced basis, spin-polarised): 10 min on 32 vCPUs (Intel Xeon).", "phonopy, phonon spectrum and thermal properties from given force constants (18 atoms): 10 s on 4 vCPUs (AMD EPYC).", "phonopy, phonon density of states from given force constants (18 atoms): 5 s on 4 vCPUs (AMD EPYC).", "phonopy, phonon dispersion from given force constants (18 atoms): 2 s on 4 vCPUs (AMD EPYC).", "Together these used 297 vCPU-hours."]}}